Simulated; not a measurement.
{"formula": "K2CdZr(C2O4)4·8H2O", "space_group": "I-4", "property": "relaxed structure and formation energy", "method": {"name": "r²SCAN+rVV10", "program": "dft", "known_error": "On molecular and organic crystals with hydrogen in our tests, none with a Hubbard U, it put 14 formation energies 0.1 eV per atom below their measured enthalpies, and made volumes 5% too small, on average. Its competing phases and elements may have used any of our builds. Put on one zero, their energies agreed within 0.13 meV per atom in nine of ten, but about one magnetic run in fifty ended in another state."}, "notes": ["A learned potential took the relaxation's first steps, and DFT finished it. No distortion of lower symmetry was looked for, except any that an order of spins or orbitals brings, so the crystal may be unstable against one.", "The hull is built from a list of measured and predicted phases of these elements, in the same method. Most of those were relaxed by a learned potential and then loosely by DFT, which in a few left the potential's cell as it was.", "In our tests the cohesive energies of 22 transition metals missed by 0.4 eV per atom on average, and a compound carries its elements' errors in proportion.", "The formation energy leaves out zero-point energy, which matters with so much hydrogen.", "A label such as K1 counts that element's sites, in the structure's order.", "Our list of phases has no other structure of this formula, so none was compared.", "The gap in r²SCAN+rVV10 is typically 20 to 30% too narrow, by our tests."], "values": {"formation_energy_eV_per_atom": -1.387, "energy_above_hull_meV_per_atom": 36, "cohesive_energy_eV_per_atom": 4.78, "band_gap_eV": 3.43, "gap_is_direct": true, "least_direct_gap_eV": 3.43, "density_g_per_cm3": 2.38, "volume_Å3_per_atom": 10.46, "magnetic_order": "none", "dimensions_of_bonding": 3, "is_polar": false, "nearest_neighbours_Å": {"H–O": 0.97, "C–O": 1.23, "Zr–O": 2.18, "Cd–O": 2.34, "K–O": 2.68}, "neighbours": {"K1": "8 O (4 at 2.68 and 4 at 2.90 Å)", "K2": "8 O (4 at 2.79 and 4 at 2.85 Å)", "Cd": "8 O (4 at 2.34 and 4 at 2.46 Å) [distorted CdO₈ triangular dodecahedron]", "Zr": "8 O (4 at 2.18 and 4 at 2.23 Å) [ZrO₈ triangular dodecahedron]", "H1, H2, H3 and H4": "1 O at 0.97 to 0.98 Å, facing 1 O at 1.82 to 1.91 Å (O–H···O 151 to 171°)", "C1 and C2": "2 O at 1.23 to 1.28 Å (127° apart) and 1 C at 1.53 Å", "O1": "1 C at 1.24 Å and 1 Cd at 2.34 Å (C–O–Cd 117°)", "O2": "1 C at 1.27 Å, 1 Zr at 2.23 Å (C–O–Zr 120°) and 1 K at 2.79 Å", "O3": "1 C at 1.28 Å and 1 Zr at 2.18 Å (C–O–Zr 121°)", "O4": "1 C at 1.23 Å, 1 Cd at 2.46 Å and 1 K at 2.68 Å", "O5 and O6": "2 H at 0.97 to 0.98 Å (106° apart) and 1 K at 2.85 to 2.90 Å"}, "lowest_mixture_of_other_formulas": [{"formula": "H2O", "space_group": "R-3", "share_of_atoms": 0.404, "formation_energy_eV_per_atom": -1.067, "structure_is_from": "the Materials Project"}, {"formula": "KHCO3", "space_group": "P-1", "share_of_atoms": 0.231, "formation_energy_eV_per_atom": -1.664, "structure_is_from": "the Materials Project"}, {"formula": "CO2", "space_group": "Pa-3", "share_of_atoms": 0.173, "formation_energy_eV_per_atom": -1.384, "structure_is_from": "the Materials Project"}, {"formula": "CdCO3", "space_group": "R-3c", "share_of_atoms": 0.096, "formation_energy_eV_per_atom": -1.547, "structure_is_from": "the Materials Project"}, {"formula": "ZrO2", "space_group": "P2_1/c", "share_of_atoms": 0.058, "formation_energy_eV_per_atom": -3.802, "structure_is_from": "the Materials Project"}, {"formula": "C", "share_of_atoms": 0.038}], "energy_above_that_mixture_meV_per_atom": 36}, "structure": {"cell": {"a": 11.188, "c": 8.689}, "sites": [["K", "2a", 0, 0, 0], ["K", "2c", 0, 0.5, 0.25], ["Cd", "2b", 0, 0, 0.5], ["Zr", "2d", 0, 0.5, 0.75], ["H", "8g", 0.0894, 0.2428, 0.261], ["H", "8g", 0.0921, 0.7401, 0.9906], ["H", "8g", 0.1698, 0.7487, 0.1388], ["H", "8g", 0.1679, 0.2511, 0.1126], ["C", "8g", -0.0002, 0.2759, 0.5464], ["C", "8g", 0.0077, 0.771, 0.7117], ["O", "8g", 0, 0.2039, 0.4379], ["O", "8g", 0.0057, 0.3886, 0.5366], ["O", "8g", 0.005, 0.6883, 0.8142], ["O", "8g", 0.0164, 0.8787, 0.7349], ["O", "8g", 0.1456, 0.2939, 0.2067], ["O", "8g", 0.1491, 0.7911, 0.0436]], "relaxed_in": "r²SCAN+rVV10", "before_relaxation": {"source": "a calculated one from the Materials Project", "space_group": "I-4", "cell": {"a": 11.412, "c": 9.001}, "sites": [["K", "2a", 0, 0, 0], ["K", "2c", 0, 0.5, 0.25], ["Cd", "2b", 0, 0, 0.5], ["Zr", "2d", 0, 0.5, 0.75], ["H", "8g", 0.0883, 0.2445, 0.2605], ["H", "8g", 0.0892, 0.745, 0.982], ["H", "8g", 0.1622, 0.7522, 0.1307], ["H", "8g", 0.1717, 0.2555, 0.1216], ["C", "8g", 0.001, 0.2766, 0.5513], ["C", "8g", 0.0057, 0.7702, 0.7112], ["O", "8g", 0.0021, 0.2058, 0.4447], ["O", "8g", 0.0047, 0.3882, 0.5423], ["O", "8g", 0.0055, 0.6888, 0.8114], ["O", "8g", 0.0121, 0.8774, 0.7336], ["O", "8g", 0.1447, 0.2966, 0.2121], ["O", "8g", 0.1457, 0.7938, 0.0369]]}}, "notes_on_the_results": {"notes": ["The formation energy is relative to bcc K, hcp Cd, ω-Zr (lower in r²SCAN+rVV10 than its usual form), H₂ molecules, graphite and O₂ molecules.", "The relaxed crystal is itself among the listed phases, one from the Materials Project, and the Materials Project or the COD lists a sample in its space group.", "No moments survive from a start with parallel spins.", "The band gap is direct, at the zone-boundary point k = (0.5, 0.5, 0). Here k is in the reciprocal axes of the conventional cell."]}, "run_times": {"relaxation_and_ground_state": ["The learned potential PET-MAD, first guess at the structure, which DFT may not use (52 atoms): 17 s on 4 vCPUs (AMD EPYC).", "r²SCAN+rVV10 single point, 2 runs (52 atoms): 12 s (3×3×3 k-mesh, spin-polarised) and 21 s (96 k-points) on 16 vCPUs (AMD EPYC).", "r²SCAN+rVV10 relaxation (52 atoms, 3×3×3 k-mesh, 8 steps): 25 s on 16 vCPUs (AMD EPYC).", "r²SCAN+rVV10 single point with band energies, 2 runs (52 atoms, 3×3×3 k-mesh): 11 s (bands at 5 k-points) and 17 s (bands at 27 k-points) on 16 vCPUs (AMD EPYC).", "Together these used 24 vCPU-minutes."]}}